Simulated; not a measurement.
{"formula": "La4CoCl5", "space_group": "C2/m", "property": "relaxed structure and formation energy", "method": {"name": "r²SCAN+rVV10", "program": "dft"}, "notes": ["A learned potential took the relaxation's first steps, and DFT finished it. No distortion of lower symmetry was looked for, except any that an order of spins or orbitals brings, so the crystal may be unstable against one.", "The hull is built from a list of measured and predicted phases of these elements, in the same method. Most of those were relaxed by a learned potential and then loosely by DFT, which in a few left the potential's cell as it was.", "In our tests the cohesive energies of 22 transition metals missed by 0.4 eV per atom on average, and a compound carries its elements' errors in proportion.", "A label such as La1 counts that element's sites, in the structure's order."], "caution": "Some of these results are doubtful; see the notes after them.", "structure": {"cell": {"a": 17.016, "b": 4.635, "c": 7.814, "beta": 123.44}, "sites": [["La", "4i", 0.147, 0, 0.0419], ["La", "4i", 0.4358, 0, 0.6834], ["Co", "2a", 0, 0, 0], ["Cl", "2c", 0, 0, 0.5], ["Cl", "4i", 0.2609, 0, 0.6676], ["Cl", "4i", 0.3597, 0, 0.1963]], "relaxed_in": "r²SCAN+rVV10", "before_relaxation": {"source": "a calculated one from the Alexandria database", "space_group": "C2/m", "cell": {"a": 17.735, "b": 4.421, "c": 8.681, "beta": 108.23}, "sites": [["La", "4i", 0.1441, 0, 0.0795], ["La", "4i", 0.4928, 0, 0.7591], ["Co", "2a", 0, 0, 0], ["Cl", "2c", 0, 0, 0.5], ["Cl", "4i", 0.3243, 0, 0.6831], ["Cl", "4i", 0.3337, 0, 0.1377]]}}, "values": {"formation_energy_eV_per_atom": -1.966, "energy_above_hull_meV_per_atom": 22, "cohesive_energy_eV_per_atom": 4.81, "band_gap_eV": 0.18, "gap_is_direct": false, "least_direct_gap_eV": 0.41, "density_g_per_cm3": 5.11, "volume_Å3_per_atom": 25.71, "magnetic_order": "none", "dimensions_of_bonding": 3, "is_polar": false, "nearest_neighbours_Å": {"La–Co": 2.34, "La–Cl": 2.91}, "neighbours": {"La1": "1 Co at 2.34 Å and 6 Cl (5 at 2.93 to 3.12 and 1 at 3.54 Å) [1 more Cl at 4.15 Å]", "La2": "7 Cl (5 at 2.91 to 3.28 and 2 at 3.74 Å) and 2 Co at 3.12 Å", "Co": "6 La (2 at 2.34 and 4 at 3.12 Å, the nearest two 180° apart) [octahedron, uneven bonds, angles 84 to 96°]", "Cl1": "6 La (4 at 3.22 and 2 at 3.54 Å)", "Cl2": "5 La (1 at 2.91, 2 at 3.01 and 2 at 3.74 Å)", "Cl3": "5 La at 2.93 to 3.28 Å"}, "shortest_distances_of_other_pairs_Å": {"La–La": 3.88}, "lowest_mixture_of_other_formulas": [{"formula": "La6CoCl11", "space_group": "C2/m", "share_of_atoms": 0.6, "formation_energy_eV_per_atom": -2.416, "structure_is_by_analogy": true}, {"formula": "La3CoCl2", "space_group": "C2/m", "share_of_atoms": 0.4, "formation_energy_eV_per_atom": -1.345, "structure_is_from": "Alexandria"}], "energy_above_that_mixture_meV_per_atom": 22}, "notes_on_the_results": {"notes": ["With a gap as narrow as this crystal's, r²SCAN+rVV10 can put the wrong valley lowest, as it does in Ge.", "The crystal's relaxation moved far from the starting structure.", "Through its 6 Cl, La1 shares a face with 1 La, edges with 8 La, and corners with 6 La (La–Cl–La 83 to 180°). Through its 7 Cl, La2 shares faces with 2 La, edges with 8 La, and corners with 7 La. That count leaves out Co.", "The formation energy is relative to double hcp La, ferromagnetic fcc Co (lower in r²SCAN+rVV10 than its usual form) and Cl₂ molecules.", "No lower state came from starting with parallel or opposed spins.", "The band gap is indirect, from Γ to the zone-boundary point k = (1, 0, −0.5). The least direct gap lies at a point near k = (0.45, 0, −0.37). Here k is in the reciprocal axes of the conventional cell.", "In r²SCAN+rVV10, a gap as narrow as this crystal's is often half the real one, or less."], "on_the_method": {"known_error": "On compounds with a large volume per atom in our tests, it missed measured formation enthalpies by 0.06 eV per atom and volumes by 1.7% on average. Its competing phases and elements may have used any of our builds. Put on one zero, their energies agreed within 0.13 meV per atom in nine of ten, but about one magnetic run in fifty ended in another state."}}, "run_times": {"relaxation_and_ground_state": ["The learned potential PET-OMat, first guess at the structure, which DFT may not use (10 atoms): 15 s on 4 vCPUs (AMD EPYC).", "r²SCAN+rVV10 single point, 4 runs (10 atoms): from 13 s (48 k-points, light settings) to 45 s (36 k-points, spin-polarised) on 4 vCPUs (Intel Xeon), summing to 1.9 min.", "r²SCAN+rVV10 single point, 8 runs: from 5 s (10 atoms, 192 k-points) to 32 s (20 atoms, 32 k-points, spin-polarised, light settings) on 16 vCPUs, summing to 1.9 min.", "r²SCAN+rVV10 relaxation, 2 runs (10 atoms): 6 s (80 k-points, 2 steps) and 30 s (135 k-points, 11 steps) on 16 vCPUs.", "r²SCAN+rVV10 single point with band energies, 2 runs (10 atoms, 96 k-points): 6 s (bands at 32 k-points) and 11 s (bands at 157 k-points) on 16 vCPUs.", "Together these used 53 vCPU-minutes."]}}